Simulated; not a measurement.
{"material": "amorphous SiO₂/largely crystalline HfO₂ with an oxide layer of Ho", "family": "dipole layers between amorphous silica and largely crystalline hafnia", "design": {"dopant": "Ho", "codopant": null, "share": 50}, "added_cations_1e14_per_cm2": {"Ho": 7.26}, "method": "Learned potentials made this structure. NEP89 quenched the two films, and PET-MAD relaxed them, and then, with every mass set to 25 u, melted the middle of the stack at 5000 K, held it at 3200 K for 4.5 ps, cooled it to 1400 K in 9 ps and then to 100 K, and relaxed it. r²SCAN in our DFT code at 500 eV (PAW, Γ point, dipole correction) then relaxed it for up to 12 steps, towards 0.12 eV/Å. Atoms tagged 0 stayed where the potentials put them, and those tagged 2 moved as one body. The undoped stacks' and crystalline oxides' values were calculated beforehand in our DFT code, with the same PAW files. A threshold shift is the vacuum step of a blank, which is the same stack with a layer of HfO₂, less this stack's. The learned potential is poor for open 4f shells, so it melted Y in place of Ho, and only the DFT relaxation tells the two apart. There Ho is trivalent, with its 4f electrons held in the core, so their levels are left out of the gap.", "check_against_measurements": "This method missed its check: for six elements, differences between mean shifts were 0.32 V off, where 0.25 was allowed and predicting no change gives 0.44. That supports a large change's direction, and not its size. The other quantities are unchecked. No measured shift was compared for Ho.", "limits": "There is no silicon channel, gate metal or fixed charge, and the layer was put at the interface by hand. The potentials have no explicit long-range electrostatics. PET-MAD's energies favour large dipoles more than r²SCAN's do, so it probably exaggerates differences between layers. The slab's free faces can set its gap. The melt's height is fixed by an assumed volume for each oxide, which the added thickness mostly repeats.", "note": "This is one small glass. Its step scatters from glass to glass by 0.6 to 1.2 V, depending on the layer, so only the mean of many is a prediction. A state's shares are as our DFT code divides it among the atoms, and another division would give other shares.", "caution": "Some of these results are doubtful; see the notes after them.", "zero_of_the_shifts": "The blank only adds HfO₂ to HfO₂, which should shift nothing, yet its vacuum step lies 0.26 ± 0.05 V from that of the stack with no layer, for an unknown cause. So the zero of these shifts is unsure by about that much, and those from the blank were mostly more negative than the measured ones.", "threshold_shift_of_all_cells_V": {"mean": -0.288, "standard_error": 0.065, "cells": 128, "mean_from_the_stack_with_no_layer": -0.023}, "r2SCAN": {"vacuum_step_hafnia_less_silica_eV": -0.776, "slab_gap_eV": 3.917, "highest_filled_state_shares": {"O": 0.94, "Si": 0.0, "Hf": 0.05, "Ho": 0.0}, "lowest_empty_state_shares": {"O": 0.42, "Si": 0.0, "Hf": 0.57, "Ho": 0.01}, "threshold_shift_V": -0.749, "largest_force_left_eV_per_angstrom": 0.096, "dopants": {"Ho": {"effective_coordination_number": 4.89, "oxygen_bond_angstrom": 2.22, "share_of_its_oxygens_on_Si": 0.39, "share_of_its_oxygens_on_Hf": 0.7}}, "Si_O_Si_bridges": 41, "oxygens_on_one_Si": 14, "O_O_bonds": 0}, "structure_from_the_learned_potentials": {"cell_angstrom": [10.5, 10.5, 29.0], "elements": "O Si Si O O O Si O O O O Si O Si Si O Si Si O O O Si Si O O O O O O O O O Si O O O Si Si O O O Si O O O O Si O Si O Si O O O O Si O O Si Si O O Si Si O O Si O Si O O O Hf O O Hf O O Hf O O O Hf Hf Hf O O Hf O O Hf O O Hf O O O Hf O O O O O O Hf Hf O O O O O O O O O O O Hf Hf O O O O O O Hf Hf O O Hf O O Hf Hf Hf O O O O Hf O Hf Hf Hf Ho O O O O Ho O Ho O Ho O O O O Ho Ho O Ho O Ho", "tags": "11011110011110101111101110110111100101000000001100000110011111001001000012212211222112212211122211111112211121121222122111212212221122222111122111111111111111111111", "positions_angstrom": [[1.498, 2.581, 9.667], [1.639, 7.928, 9.393], [0.545, 3.571, 8.813], [0.5, 2.639, 12.198], [10.052, 4.302, 9.904], [8.339, 3.125, 11.926], [4.803, 2.397, 11.818], [4.433, 6.752, 5.226], [5.133, 9.379, 5.722], [8.484, 9.656, 10.407], [4.876, 5.494, 9.475], [9.461, 6.971, 10.94], [8.917, 6.62, 14.529], [8.955, 9.348, 6.862], [5.347, 9.034, 11.582], [5.259, 4.156, 5.282], [8.273, 9.45, 11.979], [7.377, 6.25, 15.042], [1.598, 0.395, 11.413], [5.108, 1.694, 10.336], [8.933, 5.6, 11.694], [8.358, 6.497, 8.116], [2.451, 9.587, 11.873], [5.42, 3.023, 15.498], [5.873, 1.825, 12.967], [4.256, 7.725, 7.663], [8.498, 6.867, 9.668], [9.104, 8.015, 12.153], [6.817, 6.023, 8.04], [3.351, 2.112, 12.403], [6.738, 9.312, 12.462], [5.101, 7.469, 11.532], [5.879, 0.602, 9.411], [9.848, 2.943, 7.838], [9.446, 10.3, 8.076], [4.049, 9.814, 12.2], [4.066, 5.213, 5.66], [0.835, 1.716, 10.923], [5.896, 3.523, 7.692], [5.955, 1.586, 5.767], [10.474, 4.151, 5.549], [6.244, 3.152, 6.146], [1.408, 8.662, 7.899], [2.59, 8.597, 5.659], [10.284, 9.016, 5.937], [8.441, 7.936, 7.436], [8.706, 4.189, 10.83], [9.912, 1.295, 10.23], [6.064, 0.06, 6.38], [7.864, 3.404, 5.96], [1.165, 8.214, 6.366], [2.559, 4.74, 5.212], [1.379, 4.453, 7.715], [7.421, 1.152, 9.24], [5.007, 3.975, 11.734], [1.242, 4.994, 6.164], [0.971, 6.608, 6.195], [2.469, 6.55, 9.174], [5.895, 1.759, 14.572], [8.842, 0.407, 9.443], [5.717, 9.67, 10.137], [7.255, 4.399, 9.952], [9.262, 3.897, 6.624], [3.867, 6.323, 8.453], [2.479, 8.812, 10.42], [5.434, 0.229, 7.88], [4.122, 8.143, 6.065], [0.367, 7.382, 10.281], [6.134, 4.733, 8.753], [9.126, 5.378, 7.266], [7.634, 10.082, 6.223], [3.843, 5.244, 7.259], [3.41, 0.159, 16.2], [5.615, 7.635, 21.971], [5.613, 10.358, 21.778], [7.078, 3.085, 16.976], [9.114, 7.634, 21.97], [7.366, 5.148, 23.732], [0.713, 2.081, 16.518], [7.583, 6.572, 20.055], [9.117, 10.358, 21.778], [0.364, 2.708, 23.782], [9.114, 3.856, 23.359], [9.232, 5.28, 19.595], [9.973, 5.589, 15.916], [3.863, 5.149, 23.733], [9.112, 2.384, 21.97], [4.194, 7.563, 18.238], [3.863, 7.957, 23.784], [7.364, 2.707, 23.788], [9.571, 8.649, 20.121], [9.378, 2.463, 17.233], [7.729, 3.916, 18.989], [9.116, 9.105, 23.361], [0.365, 7.957, 23.784], [0.365, 10.399, 23.735], [0.109, 3.91, 19.705], [2.026, 3.208, 19.887], [8.428, 9.015, 18.606], [9.152, 9.61, 15.698], [0.672, 9.368, 19.576], [0.499, 1.382, 14.697], [5.911, 8.824, 18.096], [0.363, 5.149, 23.733], [2.115, 3.855, 23.359], [3.68, 3.888, 16.579], [4.185, 6.502, 20.02], [7.068, 7.517, 16.039], [7.364, 10.398, 23.735], [3.556, 1.339, 20.177], [2.835, 2.13, 15.642], [9.116, 5.108, 21.775], [7.371, 1.129, 20.262], [2.115, 10.357, 21.778], [5.615, 5.109, 21.776], [5.615, 2.384, 21.972], [9.225, 6.186, 17.754], [5.615, 3.855, 23.36], [7.364, 6.52, 22.259], [3.812, 3.933, 19.963], [6.967, 1.247, 17.712], [0.715, 1.468, 20.048], [2.115, 2.383, 21.97], [0.319, 3.922, 15.324], [3.864, 2.708, 23.785], [3.864, 1.268, 22.261], [5.429, 4.911, 19.622], [7.365, 7.956, 23.786], [2.113, 5.108, 21.776], [2.114, 9.104, 23.36], [10.473, 6.808, 20.156], [7.815, 4.861, 15.885], [0.363, 6.519, 22.258], [5.615, 9.105, 23.361], [0.363, 1.269, 22.26], [2.114, 7.635, 21.968], [3.864, 10.399, 23.736], [1.576, 0.39, 17.328], [3.37, 5.937, 17.081], [2.24, 0.022, 19.301], [7.482, 1.729, 15.067], [7.363, 1.269, 22.261], [3.864, 6.52, 22.258], [7.389, 7.364, 18.046], [9.055, 2.032, 19.356], [5.342, 3.732, 17.841], [3.577, 9.088, 19.382], [0.839, 6.954, 15.414], [5.243, 0.366, 15.15], [5.566, 0.22, 19.386], [3.134, 4.701, 14.781], [10.24, 8.654, 14.262], [2.074, 3.251, 17.823], [6.135, 5.664, 11.86], [3.498, 8.61, 16.408], [9.105, 10.398, 12.947], [1.789, 8.847, 13.159], [4.157, 0.695, 17.794], [2.049, 3.013, 13.758], [7.26, 10.073, 16.293], [6.245, 6.018, 13.97], [9.218, 1.962, 13.551], [5.784, 6.223, 18.093], [2.956, 6.853, 15.138]]}, "structure_after_r2SCAN": {"cell_angstrom": [10.5, 10.5, 29.0], "elements": "O Si Si O O O Si O O O O Si O Si Si O Si Si O O O Si Si O O O O O O O O O Si O O O Si Si O O O Si O O O O Si O Si O Si O O O O Si O O Si Si O O Si Si O O Si O Si O O O Hf O O Hf O O Hf O O O Hf Hf Hf O O Hf O O Hf O O Hf O O O Hf O O O O O O Hf Hf O O O O O O O O O O O Hf Hf O O O O O O Hf Hf O O Hf O O Hf Hf Hf O O O O Hf O Hf Hf Hf Ho O O O O Ho O Ho O Ho O O O O Ho Ho O Ho O Ho", "tags": "11011110011110101111101110110111100101000000001100000110011111001001000012212211222112212211122211111112211121121222122111212212221122222111122111111111111111111111", "positions_angstrom": [[1.529, 2.565, 9.601], [1.64, 7.924, 9.385], [0.545, 3.571, 8.813], [0.605, 2.723, 12.114], [10.07, 4.315, 9.89], [8.415, 3.07, 11.884], [4.862, 2.488, 11.746], [4.433, 6.752, 5.226], [5.133, 9.379, 5.722], [8.459, 9.665, 10.36], [4.881, 5.504, 9.468], [9.461, 6.948, 10.924], [9.212, 6.663, 14.378], [8.955, 9.348, 6.862], [5.377, 9.091, 11.585], [5.259, 4.156, 5.282], [8.296, 9.448, 11.933], [7.667, 6.352, 14.909], [1.633, 0.413, 11.394], [5.146, 1.839, 10.236], [8.948, 5.576, 11.673], [8.358, 6.497, 8.116], [2.479, 9.601, 11.838], [5.668, 3.17, 15.328], [5.961, 1.877, 12.831], [4.256, 7.725, 7.663], [8.481, 6.864, 9.668], [9.074, 7.999, 12.106], [6.817, 6.023, 8.04], [3.41, 2.158, 12.295], [6.771, 9.362, 12.455], [5.158, 7.524, 11.476], [5.896, 0.68, 9.387], [9.848, 2.943, 7.838], [9.446, 10.3, 8.076], [4.06, 9.816, 12.222], [4.066, 5.213, 5.66], [0.895, 1.736, 10.884], [5.896, 3.523, 7.692], [5.955, 1.586, 5.767], [10.474, 4.151, 5.549], [6.244, 3.152, 6.146], [1.408, 8.662, 7.899], [2.59, 8.597, 5.659], [10.284, 9.016, 5.937], [8.441, 7.936, 7.436], [8.72, 4.163, 10.811], [9.952, 1.283, 10.229], [6.064, 0.06, 6.38], [7.864, 3.404, 5.96], [1.165, 8.214, 6.366], [2.559, 4.74, 5.212], [1.379, 4.453, 7.715], [7.45, 1.194, 9.207], [5.047, 4.071, 11.734], [1.242, 4.994, 6.164], [0.971, 6.608, 6.195], [2.471, 6.546, 9.176], [6.102, 1.876, 14.43], [8.857, 0.428, 9.434], [5.708, 9.786, 10.166], [7.269, 4.395, 9.942], [9.262, 3.897, 6.624], [3.867, 6.323, 8.453], [2.488, 8.826, 10.388], [5.434, 0.229, 7.88], [4.122, 8.143, 6.065], [0.367, 7.365, 10.264], [6.134, 4.733, 8.753], [9.126, 5.378, 7.266], [7.634, 10.082, 6.223], [3.843, 5.244, 7.259], [3.642, 0.315, 16.037], [5.907, 7.803, 21.783], [5.906, 10.526, 21.59], [7.318, 3.227, 16.841], [9.407, 7.802, 21.782], [7.659, 5.316, 23.544], [0.979, 2.283, 16.424], [7.81, 6.702, 19.887], [9.409, 10.526, 21.59], [0.656, 2.876, 23.594], [9.407, 4.023, 23.171], [9.497, 5.438, 19.448], [10.232, 5.731, 15.872], [4.156, 5.317, 23.545], [9.405, 2.552, 21.782], [4.441, 7.739, 18.061], [4.156, 8.125, 23.596], [7.656, 2.875, 23.6], [9.87, 8.847, 19.943], [9.618, 2.602, 17.088], [8.005, 4.056, 18.83], [9.408, 9.272, 23.173], [0.658, 8.125, 23.596], [0.658, 10.567, 23.547], [0.398, 4.094, 19.504], [2.337, 3.398, 19.734], [8.678, 9.191, 18.467], [9.384, 9.875, 15.535], [0.963, 9.544, 19.378], [0.712, 1.686, 14.577], [6.171, 9.008, 17.905], [0.656, 5.317, 23.545], [2.408, 4.022, 23.171], [3.944, 4.051, 16.381], [4.459, 6.672, 19.844], [7.41, 7.654, 15.877], [7.657, 10.565, 23.547], [3.858, 1.509, 19.998], [3.09, 2.293, 15.46], [9.409, 5.276, 21.587], [7.667, 1.293, 20.074], [2.408, 10.525, 21.59], [5.908, 5.277, 21.588], [5.908, 2.552, 21.784], [9.456, 6.372, 17.636], [5.908, 4.023, 23.171], [7.656, 6.688, 22.071], [4.128, 4.092, 19.842], [7.177, 1.389, 17.551], [0.998, 1.649, 19.865], [2.408, 2.551, 21.782], [0.776, 4.173, 15.408], [4.157, 2.876, 23.597], [4.157, 1.436, 22.073], [5.71, 5.097, 19.443], [7.658, 8.124, 23.598], [2.406, 5.276, 21.588], [2.407, 9.272, 23.172], [10.739, 6.979, 19.974], [8.091, 4.981, 15.775], [0.656, 6.687, 22.07], [5.908, 9.273, 23.173], [0.656, 1.437, 22.072], [2.407, 7.803, 21.78], [4.157, 10.566, 23.548], [1.832, 0.554, 17.149], [3.602, 6.098, 16.928], [2.539, 0.207, 19.113], [7.691, 1.836, 14.898], [7.656, 1.437, 22.073], [4.156, 6.688, 22.07], [7.636, 7.539, 17.909], [9.35, 2.214, 19.208], [5.6, 3.928, 17.659], [3.849, 9.255, 19.22], [1.009, 7.169, 15.424], [5.488, 0.488, 15.045], [5.843, 0.388, 19.211], [3.385, 4.889, 14.591], [10.33, 8.676, 14.182], [2.413, 3.379, 17.694], [6.206, 5.737, 11.796], [3.738, 8.762, 16.233], [9.209, 10.372, 12.842], [1.801, 8.84, 13.091], [4.383, 0.823, 17.641], [2.202, 3.196, 13.643], [7.475, 10.222, 16.175], [6.537, 6.128, 13.837], [9.394, 1.896, 13.44], [6.03, 6.41, 17.897], [3.081, 7.01, 15.046]]}, "notes_on_the_results": {"known_limit": "Where our DFT code holds a lanthanide's 4f shell in the core, it uses pslibrary's PAW files with an added f projector. That projector was set by agreement with VASP, so a repeat in VASP isn't wholly independent. "}, "run_times": ["melt and quench of 2 cells with the learned potential PET-MAD, 64 runs (164 atoms): 2,412 to 5,199 s each on 4 vCPUs (AMD EPYC, Intel Xeon).", "r²SCAN relaxation in our DFT code, 128 runs (164 atoms): 117 to 1,041 s each on 16 vCPUs (AMD EPYC, Intel Xeon).", "HSE06 single point in our DFT code, 4 runs (164 atoms): 493 to 879 s each on 16 vCPUs (AMD EPYC, Intel Xeon)."]}